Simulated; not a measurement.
{"material": "amorphous Ta₅₉Sc₂₃Ti₁₃La₅ oxide", "family": "amorphous high-κ oxides", "design": {"base": "Ta", "second": "La", "second_percent": 5, "third": "Ti", "third_percent": 13, "fourth": "Sc", "fourth_percent": 23, "nitrogen": 0}, "nominal_atomic_percent": {"La": 1.58, "O": 68.3, "Sc": 7.29, "Ta": 18.7, "Ti": 4.12}, "method": "One cell of this glass, which learned potentials quenched from the melt and DFT then relaxed. One cell's values scatter about the glass's. Springs kept the hot anions from pairing. So fast a quench leaves more disorder than a real glass has, and the composition may really crystallise or unmix. VASP then calculated the cells in r²SCAN+rVV10 at one k-point, without spin. A learned potential proposes how the ions follow a strain or a field, and directions in which it slides are pinned. That can leave one cell's modulus a fifth too high. The moduli are Voigt's averages, an upper bound. Neighbours are counted within 1.32 times the cation's usual distance to its three nearest anions, and their means are over the cations. The mean bond length averages each kind of bond's median. The formation energy is from the elements' crystals and molecules, with no correction. The electrons' responses are plain r²SCAN's. The spectrum is of independent electrons on a finer mesh, with the empty bands raised by HSE06's shift. Tauc's line is fitted where α is 30,000 to 200,000 per cm, and no gap is given where it ends well below the cells' lowest transitions. The index is at 633 nm, from ε∞ in a finite field, with that spectrum's dispersion.", "check_against_measurements": {"summary": "Against measurements on dense films and bulk glasses of oxides and oxynitrides, this method's mean error, and its root-mean-square error in a change, were: density 1% low and 5% (45 cases); Young's modulus 18% low and 21% (29 cases); index 1% high and 3% (34 cases); dielectric constant κ 3% low and 37% (76 cases); Tauc gap 13% low and 23% (31 cases, and 1 with no value). Over amorphous materials of all sorts, they were 1% high and 2% for 50 bond lengths, and 1% high and 13% for 53 coordination numbers. No formation energy or thermal conductivity was compared.", "properties": {"density": {"bar": "met", "least_change_taken_as_resolved": "12%"}, "Young's modulus": {"bar": "missed, with an error in a change of 21% (23% among films), against a bar of 11% and 64% for predicting no change", "least_change_taken_as_resolved": "26%"}, "refractive index": {"bar": "missed, with an error in a change of 4.1% among films, against a bar of 3.5% and 19% for predicting no change", "least_change_taken_as_resolved": "7%"}, "dielectric constant κ": {"bar": "missed, with an error in a change of 37% (45% among films), against a bar of 15% and 90% for predicting no change", "least_change_taken_as_resolved": "57%"}, "Tauc gap": {"bar": "missed, with an error in a change of 23%, against a bar of 9% and 39% for predicting no change", "least_change_taken_as_resolved": "26%"}, "mean bond length": {"bar": "missed, with an error in a change of 2.7% among films, against a bar of 2% and 22% for predicting no change", "least_change_taken_as_resolved": "4%"}, "mean coordination number": {"bar": "missed, with an error in a change of 13% (15% among films), against a bar of 10% and 69% for predicting no change", "least_change_taken_as_resolved": "17%"}}}, "atoms_in_the_cell": {"La": 1, "O": 67, "Sc": 7, "Ta": 18, "Ti": 5}, "density_g_per_cm3": 6.724, "youngs_modulus_gpa": 121.543, "mean_coordination": 5.871, "mean_bond_length_angstrom": 2.025, "formation_energy_ev_per_atom": -3.267, "static_dielectric_constant": 22.262, "refractive_index": 2.181, "tauc_gap_ev": 4.332, "bulk_modulus_gpa": 104.597, "shear_modulus_gpa": 46.521, "electronic_dielectric_constant": 4.558, "hse06_gap_between_levels_at_gamma_ev": 4.259, "failures": [], "structure_from_the_learned_potential": {"cubic_cell_side_angstrom": 10.748, "positions_angstrom": {"La": [[6.375, 6.323, 0.262]], "O": [[9.679, 0.398, 5.447], [5.13, 10.545, 6.99], [7.77, 9.577, 7.001], [8.083, 7.738, 1.634], [5.161, 7.392, 8.565], [3.985, 8.072, 4.17], [1.614, 0.217, 9.44], [0.994, 9.361, 3.566], [3.714, 5.401, 7.877], [8.129, 6.52, 3.93], [7.138, 1.507, 6.063], [9.388, 10.733, 10.283], [8.955, 3.515, 8.507], [10.366, 7.425, 5.043], [6.221, 1.947, 1.627], [4.831, 4.491, 0.63], [7.078, 10.396, 1.136], [10.564, 6.951, 2.176], [8.274, 2.323, 0.296], [7.177, 3.574, 4.056], [5.495, 10.392, 9.793], [2.616, 6.998, 2.539], [8.701, 9.437, 4.091], [0.257, 9.133, 7.382], [7.355, 4.633, 1.84], [1.409, 3.313, 6.032], [2.999, 8.906, 9.03], [1.711, 6.884, 7.645], [8.637, 1.235, 3.145], [4.355, 9.619, 1.831], [3.597, 4.634, 2.875], [3.406, 1.2, 0.154], [0.914, 1.153, 4.4], [6.008, 3.633, 6.955], [1.793, 2.964, 3.063], [3.996, 2.217, 5.402], [6.15, 10.212, 4.452], [0.86, 4.934, 1.22], [5.533, 6.452, 2.609], [2.034, 9.281, 1.03], [4.081, 1.736, 2.616], [0.281, 2.302, 10.448], [1.816, 0.737, 6.705], [1.681, 3.82, 8.645], [7.009, 5.577, 8.802], [1.725, 6.497, 10.221], [3.497, 1.998, 8.298], [2.962, 9.035, 6.443], [5.676, 7.968, 6.281], [9.463, 2.997, 5.799], [2.594, 3.367, 0.418], [9.831, 9.594, 1.966], [9.746, 3.387, 2.262], [5.475, 2.393, 10.039], [10.309, 8.35, 10.586], [9.191, 7.252, 7.797], [5.439, 5.545, 4.985], [3.378, 10.51, 4.113], [9.451, 5.69, 10.119], [0.423, 0.987, 1.901], [7.576, 1.134, 8.852], [4.044, 6.855, 0.008], [10.393, 1.384, 7.904], [7.897, 5.224, 6.45], [10.666, 5.352, 7.098], [7.409, 8.41, 9.839], [2.642, 5.598, 5.405]], "Sc": [[0.426, 10.306, 0.391], [6.218, 9.164, 8.302], [3.686, 10.012, 10.682], [5.729, 5.782, 7.117], [5.04, 1.865, 7.091], [2.984, 5.418, 1.078], [5.594, 0.189, 2.604]], "Ta": [[0.218, 1.843, 6.143], [0.689, 3.075, 1.584], [3.328, 7.001, 8.995], [8.782, 5.417, 8.244], [1.821, 4.895, 7.098], [0.048, 6.575, 0.312], [8.388, 9.191, 0.464], [9.412, 7.757, 3.404], [7.824, 10.544, 5.514], [9.271, 1.835, 9.393], [3.811, 6.04, 4.005], [10.175, 0.171, 3.389], [2.65, 8.92, 2.82], [7.614, 3.408, 5.846], [4.648, 9.296, 5.571], [1.853, 9.93, 7.688], [2.897, 1.657, 4.065], [2.233, 2.161, 9.607]], "Ti": [[4.544, 2.763, 0.879], [7.968, 2.887, 2.069], [6.728, 5.476, 3.462], [10.69, 7.329, 6.834], [6.604, 1.098, 10.44]]}}, "structure_relaxed_by_dft": {"cubic_cell_side_angstrom": 10.744, "positions_angstrom": {"La": [[6.386, 6.288, 0.252]], "O": [[9.667, 0.411, 5.45], [5.151, 10.53, 6.993], [7.792, 9.581, 7.021], [8.097, 7.712, 1.617], [5.144, 7.404, 8.531], [3.968, 8.068, 4.184], [1.593, 0.217, 9.432], [0.961, 9.361, 3.567], [3.706, 5.395, 7.88], [8.142, 6.527, 3.924], [7.136, 1.512, 6.061], [9.379, 10.734, 10.279], [8.912, 3.509, 8.504], [10.385, 7.414, 5.039], [6.221, 1.957, 1.624], [4.818, 4.481, 0.625], [7.082, 10.395, 1.119], [10.598, 6.963, 2.173], [8.277, 2.347, 0.294], [7.174, 3.572, 4.038], [5.478, 10.393, 9.793], [2.629, 7.005, 2.532], [8.715, 9.429, 4.114], [0.259, 9.136, 7.371], [7.366, 4.645, 1.838], [1.417, 3.319, 5.985], [2.984, 8.918, 9.046], [1.709, 6.879, 7.647], [8.599, 1.229, 3.142], [4.343, 9.639, 1.866], [3.586, 4.627, 2.867], [3.382, 1.187, 0.195], [0.895, 1.169, 4.384], [6.009, 3.638, 6.972], [1.81, 2.938, 3.036], [4.031, 2.212, 5.432], [6.148, 10.208, 4.448], [0.855, 4.936, 1.207], [5.526, 6.451, 2.613], [2.023, 9.281, 1.045], [4.1, 1.723, 2.656], [0.272, 2.299, 10.445], [1.813, 0.73, 6.661], [1.69, 3.784, 8.614], [6.998, 5.588, 8.782], [1.729, 6.502, 10.207], [3.508, 1.929, 8.308], [2.987, 9.013, 6.471], [5.704, 7.964, 6.257], [9.447, 3.008, 5.8], [2.587, 3.373, 0.395], [9.803, 9.584, 1.968], [9.744, 3.384, 2.281], [5.449, 2.387, 10.048], [10.305, 8.352, 10.571], [9.179, 7.265, 7.79], [5.447, 5.525, 4.98], [3.34, 10.5, 4.15], [9.437, 5.693, 10.1], [0.392, 0.989, 1.894], [7.553, 1.124, 8.842], [4.055, 6.872, 0.008], [10.411, 1.416, 7.912], [7.891, 5.238, 6.433], [10.658, 5.345, 7.114], [7.393, 8.403, 9.826], [2.661, 5.605, 5.408]], "Sc": [[0.424, 10.299, 0.383], [6.22, 9.154, 8.295], [3.688, 9.997, 10.7], [5.719, 5.781, 7.11], [5.075, 1.858, 7.127], [2.984, 5.428, 1.066], [5.638, 0.2, 2.6]], "Ta": [[0.21, 1.854, 6.135], [0.692, 3.065, 1.573], [3.32, 7.013, 8.984], [8.784, 5.418, 8.223], [1.831, 4.895, 7.077], [0.05, 6.567, 0.307], [8.393, 9.174, 0.446], [9.437, 7.765, 3.393], [7.814, 10.538, 5.522], [9.253, 1.834, 9.394], [3.827, 6.039, 3.99], [10.163, 0.17, 3.4], [2.647, 8.926, 2.835], [7.599, 3.418, 5.839], [4.656, 9.294, 5.568], [1.858, 9.935, 7.68], [2.902, 1.661, 4.106], [2.225, 2.148, 9.596]], "Ti": [[4.523, 2.75, 0.902], [7.974, 2.886, 2.082], [6.744, 5.482, 3.454], [10.681, 7.337, 6.834], [6.59, 1.093, 10.434]]}}, "run_times": ["melt and quench on the learned potential PET-MAD-S 1.6 (with VASP's single points, to correct its pressure), 6 runs (98 to 101 atoms): 7,639 to 9,017 s each on 4 vCPUs (AMD EPYC, Intel Xeon).", "r²SCAN+rVV10 relaxation in VASP, 6 runs (98 to 101 atoms): 334 to 2,872 s each on 16 vCPUs (AMD EPYC, Intel Xeon).", "r²SCAN response to a field in VASP, 4 runs (98 to 101 atoms): 1,508 to 5,208 s each on 16 vCPUs (AMD EPYC, Intel Xeon).", "r²SCAN+rVV10 force constants in VASP, 4 runs (98 to 101 atoms): 597 to 825 s each on 16 vCPUs (AMD EPYC, Intel Xeon).", "r²SCAN+rVV10 elastic constants in VASP, 6 runs (98 to 101 atoms): 1,102 to 2,234 s each on 16 vCPUs (AMD EPYC, Intel Xeon).", "HSE06 levels in VASP, 4 runs (98 to 101 atoms): 223 to 438 s each on 16 vCPUs (AMD EPYC, Intel Xeon).", "r²SCAN optical spectrum in VASP, 4 runs (98 to 101 atoms): 1,031 to 1,161 s each on 16 vCPUs (AMD EPYC).", "r²SCAN response to a field in VASP (again, by damped steps, as the Born charges had missed their sum rule) (101 atoms): 2,046 s on 16 vCPUs (Intel Xeon)."]}